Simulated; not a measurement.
{"material": "amorphous Al₀.₆Mg₀.₄O₁.₃ on SiGe", "family": "amorphous insulators on silicon, germanium and other cubic channels", "design": {"channel": "SiGe", "host": "Al", "guest": "Mg", "share": 0.4, "nitrogen": 0}, "what": "one periodic stack of amorphous Al₀.₆Mg₀.₄O₁.₃ and SiGe(001), with two interfaces", "formula": "Al38Mg25Ge44O98Si44", "method": "A stack is periodic, with two abrupt interfaces on SiGe(001), and has no native oxide, interlayer, hydrogen or fixed charge. The insulator has just enough extra anions to take the electrons of the faces' cut bonds. The channel is an unstrained, ordered cell of eight atoms, and not a random alloy. The insulator was melted and quenched between the faces by the learned potential PET-MAD, with every mass set to 25 u, under restraints that keep the channel whole, its back bonds free of anions, the anions apart and the film unpolarised. Then r²SCAN relaxed it for up to about eight steps at one k-point, with the channel's inner planes held, and lined up the two sides by the potentials at their atoms. The insulator's edges are medians over 6 cells of the glass alone, which PET-MAD quenched and r²SCAN relaxed. They are from PBE0 with 1/ε∞ of exact exchange, in one snapshot of PET-MAD's zero-point and 300 K vibrations. The channel's edges are HSE06's at r²SCAN's lattice, with the valence edge raised as spin–orbit coupling raises r²SCAN's. The code is our DFT code, but for the channel's lattice and spin–orbit shift and the glass's ε∞, which are VASP's.", "check_against_measurements": {"summary": "This method failed its check, against internal photoemission from one group on 12 channels and photoemission from seven groups on silicon. Between channels, a change in the insulator's conduction edge over the channel's valence edge was 0.68 eV off (root mean square), where 0.5 was allowed and predicting no change gives 0.70. A change of insulator was 0.69 eV off for electrons, against 0.64, and 0.87 for holes, against 0.92. Without silica, both were about twice as far off as predicting no change. Against internal photoemission, the conduction edges of insulators other than silica lay 0.5 eV too low on silicon, on average, and 0.5 eV too high on germanium. Barriers for holes were 0.7 eV too high on average, and Al₂O₃'s and HfO₂'s on silicon 0.9 to 2.3 eV too high. Nine of the alloy channels weren't compared, SiGe among them. The channel's gap, which the barrier for electrons subtracts, is unchecked, as are the density, the permittivity and the bonds.", "properties": {}}, "caveats": ["The potential feels no long-range field, and it sets where the ions near the interface end up, and so the interface's dipole. Melting eight pairs again in r²SCAN moved their mean barriers by up to 0.7 eV, and the standard errors leave that out.", "A stack has a gap if r²SCAN gives it over 0.3 eV at its one k-point. The others are averaged in, and the mean is unsound if they are the majority.", "By our own rule, a cell is partly crystallised if its cations' strongest Bragg peak is over half a perfect crystal's. Glassy ones have 0.15 to 0.4 of it, and some lie between.", "The hybrid's gaps of these glasses can miss those of real films by about 2 eV either way. Silica's is 9.9 eV against a measured 8.9 (Afanas'ev and Stesmans, 2000)."], "this_stack": {"electron_barrier_ev": 2.645, "hole_barrier_ev": 3.326, "r2scan_gap_at_one_k_point_ev": 0.937}, "mean_of_all_stacks": {"electron_barrier_ev": 2.269, "hole_barrier_ev": 3.703, "percent_with_a_gap": 90.0}, "partly_crystallised": false, "strongest_bragg_peak_of_the_cations": 0.172, "mean_atom_of_the_channel_faces": {"bonds_to_insulator_anions": 2.0, "bonds_to_insulator_cations": 0.062, "bonds_along_the_face": 0.0, "share_with_under_four_bonds": 0.0}, "largest_force_left_ev_angstrom": 0.053, "quench_ps": 14.4, "structure_from_learned_potential": {"lattice_angstrom": [[11.106, 0.0, 0.0], [0.0, 11.106, 0.0], [0.0, 0.0, 31.945]], "sites_fractional": [["Si", 0.9869, 0.9879, 0.4383], ["Ge", 0.2714, 0.2807, 0.4252], ["Si", 0.973, 0.4922, 0.4382], ["Ge", 0.2538, 0.7768, 0.4397], ["Si", 0.4841, 0.9696, 0.4409], ["Ge", 0.7697, 0.272, 0.4385], ["Si", 0.4842, 0.4908, 0.4342], ["Ge", 0.7818, 0.7717, 0.4323], ["Si", 0.1129, 0.3887, 0.3912], ["Ge", 0.3926, 0.121, 0.3937], ["Si", 0.1229, 0.8866, 0.3922], ["Ge", 0.3722, 0.6316, 0.3943], ["Si", 0.621, 0.377, 0.3932], ["Ge", 0.8789, 0.1253, 0.3943], ["Si", 0.6223, 0.8777, 0.3937], ["Ge", 0.8862, 0.6271, 0.3888], ["Si", 0.003, 0.2495, 0.349], ["Ge", 0.2519, 0.0068, 0.3489], ["Si", 0.0096, 0.7548, 0.3476], ["Ge", 0.2461, 0.5072, 0.3485], ["Si", 0.5075, 0.2496, 0.3485], ["Ge", 0.7461, 0.004, 0.3495], ["Si", 0.504, 0.7493, 0.3496], ["Ge", 0.747, 0.5024, 0.3487], ["Si", 0.1223, 0.125, 0.3042], ["Ge", 0.3778, 0.375, 0.3042], ["Si", 0.1223, 0.625, 0.3042], ["Ge", 0.3778, 0.875, 0.3042], ["Si", 0.6223, 0.125, 0.3042], ["Ge", 0.8778, 0.375, 0.3042], ["Si", 0.6223, 0.625, 0.3042], ["Ge", 0.8778, 0.875, 0.3042], ["Si", 0.0027, 0.0, 0.2608], ["Ge", 0.2472, 0.25, 0.2608], ["Si", 0.0027, 0.5, 0.2608], ["Ge", 0.2472, 0.75, 0.2608], ["Si", 0.5027, 0.0, 0.2608], ["Ge", 0.7472, 0.25, 0.2608], ["Si", 0.5027, 0.5, 0.2608], ["Ge", 0.7472, 0.75, 0.2608], ["Si", 0.1223, 0.375, 0.2173], ["Ge", 0.3778, 0.125, 0.2173], ["Si", 0.1223, 0.875, 0.2173], ["Ge", 0.3778, 0.625, 0.2173], ["Si", 0.6223, 0.375, 0.2173], ["Ge", 0.8778, 0.125, 0.2173], ["Si", 0.6223, 0.875, 0.2173], ["Ge", 0.8778, 0.625, 0.2173], ["Si", 0.0027, 0.25, 0.1738], ["Ge", 0.2472, 0.0, 0.1738], ["Si", 0.0027, 0.75, 0.1738], ["Ge", 0.2472, 0.5, 0.1738], ["Si", 0.5027, 0.25, 0.1738], ["Ge", 0.7472, 0.0, 0.1738], ["Si", 0.5027, 0.75, 0.1738], ["Ge", 0.7472, 0.5, 0.1738], ["Si", 0.1223, 0.125, 0.1304], ["Ge", 0.3778, 0.375, 0.1304], ["Si", 0.1223, 0.625, 0.1304], ["Ge", 0.3778, 0.875, 0.1304], ["Si", 0.6223, 0.125, 0.1304], ["Ge", 0.8778, 0.375, 0.1304], ["Si", 0.6223, 0.625, 0.1304], ["Ge", 0.8778, 0.875, 0.1304], ["Si", 0.0007, 0.0029, 0.0875], ["Ge", 0.2433, 0.2569, 0.086], ["Si", 0.0022, 0.4959, 0.0856], ["Ge", 0.2483, 0.7522, 0.0892], ["Si", 0.5023, 0.0011, 0.0873], ["Ge", 0.7543, 0.2471, 0.0877], ["Si", 0.5017, 0.5004, 0.0883], ["Ge", 0.7477, 0.7504, 0.0863], ["Si", 0.1144, 0.3704, 0.038], ["Ge", 0.3878, 0.1404, 0.0464], ["Si", 0.123, 0.8766, 0.0475], ["Ge", 0.3857, 0.6364, 0.0466], ["Si", 0.6301, 0.3775, 0.0484], ["Ge", 0.8878, 0.1312, 0.0412], ["Si", 0.6185, 0.8748, 0.0433], ["Ge", 0.8815, 0.6262, 0.0438], ["Si", 0.0325, 0.2108, 0.9907], ["Ge", 0.2519, 0.0131, 0.0097], ["Si", 0.0119, 0.7473, 0.0039], ["Ge", 0.2211, 0.5444, 0.0095], ["Si", 0.5289, 0.2481, 0.0042], ["Ge", 0.7286, 0.0248, 0.0041], ["Si", 0.5293, 0.7264, 0.9995], ["Ge", 0.7392, 0.5094, 0.0023], ["O", 0.3603, 0.1193, 0.6084], ["O", 0.2651, 0.2523, 0.6824], ["O", 0.6274, 0.6227, 0.9906], ["O", 0.0163, 0.5637, 0.4794], ["O", 0.2181, 0.9321, 0.6771], ["Mg", 0.021, 0.1403, 0.8877], ["Mg", 0.7595, 0.0283, 0.5938], ["O", 0.9951, 0.969, 0.9018], ["Al", 0.0008, 0.697, 0.5847], ["O", 0.2016, 0.1022, 0.7562], ["O", 0.8061, 0.1357, 0.6467], ["O", 0.5951, 0.6768, 0.6297], ["O", 0.1146, 0.4221, 0.8243], ["Mg", 0.6392, 0.3811, 0.9151], ["Al", 0.7736, 0.6256, 0.814], ["Mg", 0.7244, 0.309, 0.6484], ["O", 0.5006, 0.8567, 0.5998], ["Al", 0.2614, 0.5251, 0.5826], ["O", 0.8961, 0.125, 0.5682], ["Mg", 0.3512, 0.9467, 0.6108], ["O", 0.1078, 0.8069, 0.8273], ["O", 0.3757, 0.8781, 0.4508], ["Al", 0.3543, 0.6225, 0.7923], ["O", 0.2851, 0.3647, 0.9101], ["Al", 0.3167, 0.2183, 0.8898], ["O", 0.3868, 0.4962, 0.8265], ["Al", 0.7688, 0.4957, 0.5771], ["O", 0.6127, 0.377, 0.8509], ["O", 0.4389, 0.147, 0.7332], ["Mg", 0.6381, 0.1026, 0.9209], ["O", 0.8545, 0.912, 0.7044], ["Mg", 0.6334, 0.7801, 0.8819], ["Mg", 0.1175, 0.4701, 0.7554], ["O", 0.2249, 0.4368, 0.5394], ["O", 0.1701, 0.1161, 0.5468], ["O", 0.7316, 0.4725, 0.6299], ["O", 0.2067, 0.6199, 0.7737], ["O", 0.6369, 0.6339, 0.8459], ["Al", 0.8972, 0.8383, 0.7537], ["Al", 0.6983, 0.2456, 0.8446], ["O", 0.616, 0.1406, 0.9845], ["Mg", 0.5811, 0.4937, 0.7528], ["O", 0.7631, 0.7412, 0.772], ["O", 0.4596, 0.1531, 0.8998], ["O", 0.7739, 0.3424, 0.5661], ["O", 0.9864, 0.8157, 0.5484], ["Al", 0.4032, 0.4381, 0.9375], ["O", 0.867, 0.946, 0.7955], ["Al", 0.6315, 0.6507, 0.5052], ["Mg", 0.8936, 0.3675, 0.9193], ["Al", 0.1954, 0.9608, 0.7294], ["O", 0.9617, 0.3615, 0.7631], ["O", 0.5406, 0.9018, 0.7785], ["Al", 0.8638, 0.8174, 0.6582], ["Al", 0.9536, 0.151, 0.6208], ["O", 0.5192, 0.9221, 0.8925], ["O", 0.2791, 0.8551, 0.7595], ["O", 0.3707, 0.9603, 0.5437], ["O", 0.3162, 0.2481, 0.8364], ["Mg", 0.5175, 0.9901, 0.7248], ["O", 0.9129, 0.6361, 0.8418], ["O", 0.94, 0.8179, 0.9684], ["O", 0.1742, 0.6026, 0.8745], ["O", 0.7454, 0.2188, 0.4914], ["O", 0.362, 0.0029, 0.8285], ["O", 0.8097, 0.345, 0.7042], ["Al", 0.331, 0.1129, 0.5543], ["O", 0.3586, 0.7457, 0.8288], ["Mg", 0.6963, 0.0078, 0.7901], ["O", 0.9103, 0.5692, 0.5704], ["O", 0.1399, 0.6282, 0.5757], ["O", 0.3771, 0.6339, 0.5743], ["Al", 0.7838, 0.3503, 0.7606], ["Al", 0.602, 0.8327, 0.6408], ["O", 0.9409, 0.147, 0.7215], ["Al", 0.8536, 0.2479, 0.5341], ["O", 0.1971, 0.1176, 0.8918], ["O", 0.5498, 0.7701, 0.5287], ["Mg", 0.935, 0.831, 0.8454], ["O", 0.5609, 0.2669, 0.6676], ["O", 0.2171, 0.2442, 0.4753], ["O", 0.625, 0.0992, 0.8382], ["O", 0.7636, 0.5024, 0.7793], ["O", 0.8072, 0.244, 0.8041], ["O", 0.6275, 0.0363, 0.558], ["O", 0.7648, 0.4402, 0.9538], ["O", 0.9832, 0.6989, 0.7522], ["Mg", 0.0006, 0.7423, 0.4937], ["O", 0.3159, 0.9675, 0.9616], ["Al", 0.5323, 0.5108, 0.8525], ["Al", 0.9651, 0.3056, 0.7051], ["Al", 0.2946, 0.2199, 0.7341], ["O", 0.9105, 0.8657, 0.4536], ["O", 0.0302, 0.0597, 0.4795], ["Al", 0.124, 0.7609, 0.7725], ["O", 0.5083, 0.5085, 0.9075], ["O", 0.0798, 0.4213, 0.6988], ["O", 0.2884, 0.5325, 0.9577], ["O", 0.7973, 0.8297, 0.8865], ["O", 0.5615, 0.8577, 0.6919], ["O", 0.0389, 0.1642, 0.8252], ["Al", 0.3924, 0.8763, 0.7974], ["Mg", 0.3976, 0.2564, 0.6412], ["O", 0.4279, 0.2179, 0.5295], ["O", 0.7371, 0.236, 0.8996], ["O", 0.1993, 0.8756, 0.5931], ["O", 0.6469, 0.5813, 0.5547], ["Al", 0.0994, 0.1858, 0.5047], ["O", 0.0037, 0.7777, 0.6353], ["Mg", 0.0616, 0.9758, 0.5612], ["O", 0.1341, 0.1049, 0.9857], ["O", 0.4838, 0.6319, 0.765], ["Al", 0.3981, 0.8741, 0.9265], ["O", 0.9826, 0.2323, 0.9442], ["O", 0.8241, 0.6757, 0.674], ["Mg", 0.597, 0.7453, 0.7396], ["O", 0.5474, 0.5543, 0.4734], ["O", 0.7584, 0.9911, 0.9505], ["Mg", 0.2173, 0.1088, 0.8208], ["O", 0.2637, 0.8324, 0.9019], ["O", 0.5479, 0.0076, 0.4836], ["Mg", 0.588, 0.1567, 0.5162], ["Al", 0.817, 0.0714, 0.6985], ["Al", 0.485, 0.0495, 0.8579], ["O", 0.6508, 0.5862, 0.7108], ["O", 0.489, 0.334, 0.9651], ["Al", 0.5254, 0.6863, 0.5788], ["Al", 0.8728, 0.8999, 0.9272], ["Al", 0.1847, 0.4979, 0.9152], ["O", 0.3828, 0.3905, 0.4504], ["O", 0.2676, 0.3561, 0.7619], ["Mg", 0.2533, 0.7624, 0.5492], ["O", 0.9133, 0.3871, 0.8587], ["O", 0.0331, 0.4784, 0.9169], ["O", 0.0214, 0.2705, 0.6471], ["Al", 0.1154, 0.8948, 0.6382], ["O", 0.7614, 0.7021, 0.4811], ["O", 0.2637, 0.4238, 0.6253], ["Al", 0.5754, 0.2215, 0.7194], ["O", 0.1858, 0.7609, 0.4893], ["O", 0.749, 0.8833, 0.6281], ["O", 0.6774, 0.0891, 0.7281], ["Al", 0.5248, 0.9259, 0.5408], ["O", 0.1171, 0.6539, 0.989], ["Al", 0.2724, 0.3834, 0.8156], ["Al", 0.9701, 0.3076, 0.8153], ["Al", 0.2217, 0.7463, 0.859], ["Mg", 0.9928, 0.0688, 0.7738], ["Mg", 0.3339, 0.3464, 0.5085], ["Al", 0.6949, 0.5935, 0.6597], ["Mg", 0.1661, 0.969, 0.9212], ["Al", 0.1622, 0.3517, 0.6585], ["O", 0.867, 0.3969, 0.4499], ["Mg", 0.8311, 0.6068, 0.7307], ["O", 0.0578, 0.908, 0.7508], ["O", 0.9966, 0.3, 0.5186], ["O", 0.6197, 0.3267, 0.7561], ["O", 0.481, 0.7695, 0.9548], ["Al", 0.0148, 0.5191, 0.8596], ["O", 0.0189, 0.0115, 0.6247], ["Mg", 0.0511, 0.4748, 0.5336]]}, "structure_after_r2scan": {"lattice_angstrom": [[11.106, 0.0, 0.0], [0.0, 11.106, 0.0], [0.0, 0.0, 31.945]], "sites_fractional": [["Si", 0.985, 0.9824, 0.4351], ["Ge", 0.2695, 0.2755, 0.4232], ["Si", 0.9715, 0.4866, 0.4355], ["Ge", 0.2527, 0.7725, 0.4367], ["Si", 0.4827, 0.9662, 0.438], ["Ge", 0.768, 0.266, 0.4351], ["Si", 0.4821, 0.4846, 0.4318], ["Ge", 0.7788, 0.7674, 0.43], ["Si", 0.1136, 0.3843, 0.3901], ["Ge", 0.3914, 0.1197, 0.3925], ["Si", 0.1227, 0.8823, 0.3905], ["Ge", 0.3707, 0.6278, 0.3931], ["Si", 0.6201, 0.3724, 0.3917], ["Ge", 0.8772, 0.1217, 0.3922], ["Si", 0.6217, 0.8743, 0.3922], ["Ge", 0.8846, 0.625, 0.3873], ["Si", 0.0019, 0.2478, 0.3479], ["Ge", 0.2512, 0.0045, 0.3479], ["Si", 0.0077, 0.7533, 0.3464], ["Ge", 0.245, 0.5042, 0.3474], ["Si", 0.5055, 0.248, 0.3472], ["Ge", 0.7448, 0.0008, 0.348], ["Si", 0.5018, 0.7471, 0.3486], ["Ge", 0.7457, 0.4995, 0.3477], ["Si", 0.1223, 0.125, 0.3042], ["Ge", 0.3778, 0.375, 0.3042], ["Si", 0.1223, 0.625, 0.3042], ["Ge", 0.3778, 0.875, 0.3042], ["Si", 0.6223, 0.125, 0.3042], ["Ge", 0.8778, 0.375, 0.3042], ["Si", 0.6223, 0.625, 0.3042], ["Ge", 0.8778, 0.875, 0.3042], ["Si", 0.0027, 0.0, 0.2608], ["Ge", 0.2472, 0.25, 0.2608], ["Si", 0.0027, 0.5, 0.2608], ["Ge", 0.2472, 0.75, 0.2608], ["Si", 0.5027, 0.0, 0.2608], ["Ge", 0.7472, 0.25, 0.2608], ["Si", 0.5027, 0.5, 0.2608], ["Ge", 0.7472, 0.75, 0.2608], ["Si", 0.1223, 0.375, 0.2173], ["Ge", 0.3778, 0.125, 0.2173], ["Si", 0.1223, 0.875, 0.2173], ["Ge", 0.3778, 0.625, 0.2173], ["Si", 0.6223, 0.375, 0.2173], ["Ge", 0.8778, 0.125, 0.2173], ["Si", 0.6223, 0.875, 0.2173], ["Ge", 0.8778, 0.625, 0.2173], ["Si", 0.0027, 0.25, 0.1738], ["Ge", 0.2472, 0.0, 0.1738], ["Si", 0.0027, 0.75, 0.1738], ["Ge", 0.2472, 0.5, 0.1738], ["Si", 0.5027, 0.25, 0.1738], ["Ge", 0.7472, 0.0, 0.1738], ["Si", 0.5027, 0.75, 0.1738], ["Ge", 0.7472, 0.5, 0.1738], ["Si", 0.1223, 0.125, 0.1304], ["Ge", 0.3778, 0.375, 0.1304], ["Si", 0.1223, 0.625, 0.1304], ["Ge", 0.3778, 0.875, 0.1304], ["Si", 0.6223, 0.125, 0.1304], ["Ge", 0.8778, 0.375, 0.1304], ["Si", 0.6223, 0.625, 0.1304], ["Ge", 0.8778, 0.875, 0.1304], ["Si", 0.0006, 0.0018, 0.0871], ["Ge", 0.2432, 0.2559, 0.0856], ["Si", 0.0002, 0.4956, 0.0852], ["Ge", 0.2481, 0.7518, 0.0886], ["Si", 0.5013, 0.0006, 0.087], ["Ge", 0.7537, 0.2472, 0.0873], ["Si", 0.5011, 0.4997, 0.0881], ["Ge", 0.7473, 0.7493, 0.0861], ["Si", 0.1122, 0.3682, 0.037], ["Ge", 0.3843, 0.1361, 0.0449], ["Si", 0.1209, 0.874, 0.0462], ["Ge", 0.3833, 0.6324, 0.0454], ["Si", 0.6273, 0.3754, 0.0474], ["Ge", 0.8846, 0.1277, 0.0402], ["Si", 0.6158, 0.8714, 0.0427], ["Ge", 0.8779, 0.6234, 0.0425], ["Si", 0.0282, 0.2068, 0.9898], ["Ge", 0.2481, 0.0092, 0.0077], ["Si", 0.0105, 0.7433, 0.0025], ["Ge", 0.2192, 0.5406, 0.008], ["Si", 0.5271, 0.2434, 0.0034], ["Ge", 0.7267, 0.019, 0.0031], ["Si", 0.5265, 0.7222, 0.9987], ["Ge", 0.7346, 0.5059, 0.0004], ["O", 0.359, 0.1075, 0.6057], ["O", 0.2584, 0.2397, 0.6806], ["O", 0.6266, 0.6217, 0.9876], ["O", 0.0145, 0.556, 0.477], ["O", 0.2102, 0.9217, 0.6759], ["Mg", 0.0136, 0.1311, 0.8866], ["Mg", 0.7569, 0.0157, 0.5919], ["O", 0.9864, 0.9593, 0.8994], ["Al", 0.9968, 0.6868, 0.5822], ["O", 0.1936, 0.0902, 0.7549], ["O", 0.801, 0.1214, 0.6451], ["O", 0.5909, 0.6627, 0.6266], ["O", 0.1078, 0.4091, 0.8225], ["Mg", 0.6327, 0.3732, 0.9133], ["Al", 0.7662, 0.6128, 0.8117], ["Mg", 0.7179, 0.2967, 0.6495], ["O", 0.4983, 0.8446, 0.5969], ["Al", 0.2565, 0.5139, 0.5805], ["O", 0.89, 0.1204, 0.5664], ["Mg", 0.3492, 0.9352, 0.6094], ["O", 0.1004, 0.7933, 0.8255], ["O", 0.3724, 0.8763, 0.4461], ["Al", 0.3474, 0.6091, 0.7903], ["O", 0.2785, 0.3531, 0.9092], ["Al", 0.3095, 0.2061, 0.8888], ["O", 0.3793, 0.4835, 0.8246], ["Al", 0.7637, 0.4858, 0.574], ["O", 0.6054, 0.366, 0.8487], ["O", 0.4308, 0.1316, 0.731], ["Mg", 0.6303, 0.095, 0.9206], ["O", 0.8484, 0.8972, 0.7019], ["Mg", 0.6265, 0.7665, 0.8809], ["Mg", 0.1109, 0.4569, 0.7544], ["O", 0.2221, 0.4264, 0.5367], ["O", 0.1697, 0.1054, 0.5437], ["O", 0.7252, 0.4558, 0.6263], ["O", 0.2002, 0.6076, 0.7713], ["O", 0.6298, 0.6221, 0.8436], ["Al", 0.8896, 0.824, 0.7518], ["Al", 0.6901, 0.2338, 0.8432], ["O", 0.6146, 0.136, 0.984], ["Mg", 0.5747, 0.4789, 0.7503], ["O", 0.7559, 0.7264, 0.769], ["O", 0.4523, 0.1395, 0.8986], ["O", 0.7651, 0.3387, 0.557], ["O", 0.9873, 0.8059, 0.5455], ["Al", 0.397, 0.4277, 0.9361], ["O", 0.8579, 0.9317, 0.7934], ["Al", 0.6297, 0.6435, 0.5028], ["Mg", 0.8865, 0.3588, 0.9183], ["Al", 0.1877, 0.9486, 0.7284], ["O", 0.9545, 0.3473, 0.762], ["O", 0.5331, 0.8869, 0.7763], ["Al", 0.8585, 0.8019, 0.6562], ["Al", 0.9482, 0.1397, 0.6192], ["O", 0.5108, 0.9074, 0.8902], ["O", 0.2725, 0.843, 0.7578], ["O", 0.3683, 0.9497, 0.5408], ["O", 0.3093, 0.2356, 0.8354], ["Mg", 0.5099, 0.974, 0.7228], ["O", 0.9056, 0.6225, 0.8395], ["O", 0.9397, 0.8104, 0.9659], ["O", 0.1675, 0.5901, 0.8726], ["O", 0.7466, 0.2054, 0.4868], ["O", 0.3558, 0.9908, 0.8266], ["O", 0.8046, 0.3349, 0.7029], ["Al", 0.3302, 0.1018, 0.5517], ["O", 0.3513, 0.7324, 0.8268], ["Mg", 0.6877, 0.9926, 0.7887], ["O", 0.9049, 0.5606, 0.5678], ["O", 0.135, 0.6167, 0.5719], ["O", 0.3728, 0.6224, 0.5713], ["Al", 0.7772, 0.3368, 0.7595], ["Al", 0.5984, 0.8179, 0.6384], ["O", 0.9331, 0.1334, 0.7198], ["Al", 0.8517, 0.2391, 0.5305], ["O", 0.1891, 0.1059, 0.8901], ["O", 0.5452, 0.7613, 0.5253], ["Mg", 0.9277, 0.8182, 0.8442], ["O", 0.5547, 0.2517, 0.6666], ["O", 0.2161, 0.2359, 0.4728], ["O", 0.6168, 0.0874, 0.8362], ["O", 0.7557, 0.4894, 0.7771], ["O", 0.7999, 0.2315, 0.8031], ["O", 0.6263, 0.0247, 0.5554], ["O", 0.758, 0.4361, 0.9516], ["O", 0.9767, 0.6857, 0.7493], ["Mg", 0.0002, 0.7343, 0.4911], ["O", 0.3062, 0.9597, 0.9592], ["Al", 0.5245, 0.4994, 0.8505], ["Al", 0.9593, 0.2928, 0.7045], ["Al", 0.2869, 0.2066, 0.7327], ["O", 0.9089, 0.8599, 0.45], ["O", 0.0296, 0.0536, 0.4759], ["Al", 0.1166, 0.7475, 0.7707], ["O", 0.5003, 0.4982, 0.9053], ["O", 0.074, 0.4076, 0.6979], ["O", 0.2831, 0.5236, 0.9559], ["O", 0.7899, 0.8181, 0.8855], ["O", 0.555, 0.8434, 0.689], ["O", 0.0313, 0.1511, 0.8238], ["Al", 0.3852, 0.8635, 0.7959], ["Mg", 0.3922, 0.2413, 0.6407], ["O", 0.4266, 0.2064, 0.5264], ["O", 0.7284, 0.2264, 0.8982], ["O", 0.1975, 0.8637, 0.5916], ["O", 0.6429, 0.5733, 0.5519], ["Al", 0.0984, 0.1774, 0.5025], ["O", 0.9989, 0.767, 0.6326], ["Mg", 0.064, 0.9643, 0.5594], ["O", 0.1317, 0.1037, 0.9843], ["O", 0.4764, 0.6165, 0.7626], ["Al", 0.3894, 0.8638, 0.925], ["O", 0.9754, 0.2243, 0.9434], ["O", 0.8186, 0.6592, 0.6706], ["Mg", 0.5892, 0.7294, 0.7371], ["O", 0.5463, 0.5482, 0.4704], ["O", 0.7525, 0.9825, 0.9493], ["Mg", 0.21, 0.0964, 0.8201], ["O", 0.2562, 0.8208, 0.8999], ["O", 0.5468, 0.001, 0.4808], ["Mg", 0.5889, 0.1476, 0.5144], ["Al", 0.8106, 0.0563, 0.697], ["Al", 0.4781, 0.0363, 0.8567], ["O", 0.6435, 0.5701, 0.7076], ["O", 0.4861, 0.3249, 0.9633], ["Al", 0.5212, 0.6755, 0.5759], ["Al", 0.8658, 0.8904, 0.9257], ["Al", 0.1782, 0.487, 0.9139], ["O", 0.3803, 0.385, 0.4479], ["O", 0.2621, 0.3426, 0.7604], ["Mg", 0.2505, 0.7513, 0.5469], ["O", 0.9074, 0.3741, 0.8576], ["O", 0.0266, 0.4684, 0.9154], ["O", 0.0147, 0.259, 0.6454], ["Al", 0.1107, 0.8839, 0.6364], ["O", 0.7592, 0.6955, 0.4783], ["O", 0.2545, 0.4131, 0.623], ["Al", 0.5679, 0.2052, 0.7185], ["O", 0.1852, 0.7534, 0.486], ["O", 0.7454, 0.8679, 0.625], ["O", 0.6702, 0.0734, 0.7259], ["Al", 0.5221, 0.9154, 0.539], ["O", 0.1147, 0.6489, 0.9871], ["Al", 0.2658, 0.3702, 0.8141], ["Al", 0.963, 0.2947, 0.8142], ["Al", 0.2149, 0.7335, 0.8572], ["Mg", 0.9842, 0.0555, 0.7727], ["Mg", 0.3334, 0.3371, 0.5067], ["Al", 0.689, 0.5771, 0.6568], ["Mg", 0.157, 0.9564, 0.9191], ["Al", 0.1555, 0.3403, 0.6572], ["O", 0.8632, 0.393, 0.4452], ["Mg", 0.8254, 0.5913, 0.7281], ["O", 0.0503, 0.8949, 0.7494], ["O", 0.9942, 0.2912, 0.5147], ["O", 0.6136, 0.3114, 0.7542], ["O", 0.4735, 0.7638, 0.9545], ["Al", 0.0083, 0.5066, 0.8581], ["O", 0.0163, 0.0011, 0.6209], ["Mg", 0.0483, 0.4663, 0.5318]]}, "definitions": "The barrier for holes is the channel's valence edge less the insulator's, and that for electrons is the insulator's conduction edge less the channel's. By our own rule, the glass's valence edge passes over one filled level for every 20 anions, which in oxides usually puts it 0.2 to 0.7 eV under the highest, and with nitrogen can put it further. Its conduction edge passes over up to as many empty levels that are spread over fewer than ten atoms.", "run_times": ["r²SCAN and HSE06 on the channel's crystal in our DFT code (8 atoms): 40 s on 16 vCPUs (AMD EPYC).", "melt, quench and vibrations of the glass with PET-MAD, 6 runs (131 atoms): 1,795 to 3,274 s each on 4 vCPUs (AMD EPYC, Intel Xeon).", "r²SCAN relaxation of the glass in our DFT code, 6 runs (131 atoms): 74 to 202 s each on 16 vCPUs (AMD EPYC, Intel Xeon).", "levels of the glass in our DFT code, once with HSE06 and twice with dielectric-dependent PBE0, 6 runs (131 atoms): 227 to 406 s each on 16 vCPUs (AMD EPYC).", "melt and quench of the insulator on the channel with PET-MAD, 10 runs (249 atoms): 573 to 1,415 s each on 16 vCPUs (AMD EPYC, Intel Xeon).", "r²SCAN relaxation of the stack in our DFT code, 10 runs (249 atoms): 131 to 467 s each on 16 vCPUs (AMD EPYC, Intel Xeon)."]}